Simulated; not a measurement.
{"formula": "V6WAl", "space_group": "Pm-3", "property": "optical response and colour of a metal", "method": {"name": "r²SCAN", "program": "dft", "known_error": "In our tests on 21 metals, its reflectance near 633 nm missed the measured one by 4 percentage points in the median, but by 19 to 28 in copper, TiN and AuAl₂, and in an earlier test by 38 in VN."}, "notes": ["The spectrum is that of independent particles, without local fields or spin–orbit coupling. The free electrons' damping isn't calculated, but taken as 0.1 eV. The transitions between bands are smeared by 0.1 eV, and their lifetimes, which would smooth peaks and dips, are left out.", "A reflectance is a flat surface's at normal incidence, and the colour is that of its mirror reflection in daylight. They and ε are means over polarisations. The film is free-standing and has that mean ε, and the sunlight is AM1.5G. The sphere is far smaller than the wavelength, and a value for a range is a mean over photon energy. The dip is the lowest clear local minimum from 390 to 750 nm, and its place is only rough.", "The lowest plasmon is taken as the first energy at which ε₁ rises through zero with an ε₂ under 2, or under 5 if that zero is sharp. The strongest peak of energy loss can lie far higher. Over 8 eV ε₁ often grazes zero, so the plasmon can be many eV wide, and another zero could have counted. Its energy hasn't been tested against measurement."], "structure": {"cell": {"a": 4.804}, "sites": [["V", "6f", 0.2472, 0, 0.5], ["W", "1a", 0, 0, 0], ["Al", "1b", 0.5, 0.5, 0.5]], "relaxed_in": "r²SCAN", "starting_structure": "a calculated one from the Alexandria database"}, "values": {"unscreened_plasma_energy_of_free_electrons_eV": 2.68, "lowest_plasmon_eV": 21.62, "interband_onset_eV": null, "reflectance_percent": {"450 nm": 57, "550 nm": 60, "633 nm": 64, "650 nm": 65}, "permittivity_at_633_nm": {"ε1": -7.9, "ε2": 27}, "dip_in_reflectance": {"wavelength_nm": 410, "reflectance_percent": 54}, "interband_ε2": {"0.5 eV": 132, "0.75 eV": 102, "1 eV": 73, "1.25 eV": 52, "1.5 eV": 42, "2 eV": 27, "3 eV": 19, "5 eV": 12}, "plasmonic_quality_−ε1/ε2_at_633_nm": 0.29, "colour_CIELAB": {"L*": 82, "a*": 2, "b*": 4, "C*": 4}, "sunlight_absorbed_by_an_opaque_piece_percent": 34, "daylight_through_a_10_nm_film_percent": 18, "absorption_of_a_small_sphere_in_water_um2_per_um3": {"400 to 700 nm": 12, "700 to 1350 nm": 3.1}, "mean_interband_ε2_from_800_to_2500_nm": 77}, "ground_state": {"method": "r²SCAN", "program": "dft", "energy_above_hull_meV_per_atom": 75, "magnetic_order": "none"}, "notes_on_the_results": {"notes": ["The mean ε₁ first rises through zero at 0.14 eV, but with an ε₂ of 405 that is too damped to count as a plasmon. The lowest zero that is sharp, or has little loss, is the plasmon at 21.62 eV.", "The mean ε₂ of the transitions between bands is already over 1 at 0.3 eV, the lowest energy that is looked at, so no onset is given. A clear window, in which it stays under 1 just above the plasmon, is looked for only where the plasmon lies under 5 eV.", "The absorption of a small sphere of it in water has no strong, clear peak between 0.5 and 5 eV, but rises to 40 μm² per μm³ by 5 eV. The sphere's plasmon needs ε₁ near −3.5 and a small ε₂.", "The remaining notes are on the crystal's structure and ground state.", "Another structure of this formula, one from Alexandria in space group Amm2, lies 26 meV per atom below the crystal."]}, "run_times": {"this_property": ["r²SCAN single point with independent-particle optics (8 atoms, 9×9×9 k-mesh, 118 bands, k·p interpolation between the k-points): 46 s on 4 vCPUs (AMD EPYC)."]}}